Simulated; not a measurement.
{"formula": "ScAu2Ga", "space_group": "P6_3/mmc", "property": "plasma frequency and Fermi velocity", "method": {"name": "r²SCAN", "program": "The DFT code and BoltzTraP2 26.3.1", "known_error": "In our tests on 28 metals, its plasma frequencies missed the measured ones by 13% in the median and were mostly too high, most of all in the magnets Fe and FeSn, at 1.7 and 2.6 times the measured."}, "notes": ["BoltzTraP2 interpolated the bands from 135 irreducible k-points. The sums over the Fermi surface are at 300 K, without spin–orbit coupling. The plasma frequency is Drude's, unscreened. All electrons are taken to have one mean free path λ, which isn't calculated. Correlations that make electrons heavier are left out."], "structure": {"cell": {"a": 4.434, "c": 8.66}, "sites": [["Sc", "2c", "1/3", "2/3", 0.25], ["Au", "4f", "1/3", "2/3", 0.589], ["Ga", "2a", 0, 0, 0]], "relaxed_in": "r²SCAN", "starting_structure": "a calculated one from the Alexandria database"}, "values": {"plasma_frequency_eV": 4.41, "rms_fermi_velocity_1e5_m_per_s": 5.05, "resistivity_times_mean_free_path_1e-16_ohm_m2": 14.4, "lowest_plasma_frequency_eV": 3.38, "highest_plasma_frequency_eV": 4.84, "resistivity_times_mean_free_path_along_best_axis_1e-16_ohm_m2": 13.0, "resistivity_times_mean_free_path_along_worst_axis_1e-16_ohm_m2": 18.5}, "ground_state": {"method": "r²SCAN", "program": "dft", "energy_above_hull_meV_per_atom": 37, "magnetic_order": "none"}, "notes_on_the_results": {"notes": ["The plasma frequency is 4.84 eV in the ab plane and 3.38 along c, with a root mean square of 4.41. On their own k-mesh, these sums have 0.54 states per eV and atom at the Fermi level.", "The resistivity times λ is 13.0 × 10⁻¹⁶ Ω m² in the ab plane and 18.5 along c, with a harmonic mean of 14.4."]}, "run_times": {"this_property": ["r²SCAN single point with band energies, 2 runs (8 atoms, 405 k-points): 24 s (bands at 64 k-points) and 35 s (bands at 135 k-points) on 4 vCPUs (Intel Xeon).", "r²SCAN single point with band energies (8 atoms, 405 k-points, bands at 320 k-points): 18 s on 16 vCPUs (Intel Xeon).", "BoltzTraP2, band interpolation and Boltzmann transport, 2 runs (8 atoms, 6 bands): 6 s (64 irreducible k-points) and 7 s (135 irreducible k-points) on 4 vCPUs (Intel Xeon).", "Together these used 9.6 vCPU-minutes."]}}